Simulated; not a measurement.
{"material": "amorphous SiO₂/largely crystalline HfO₂ with an oxide layer of 50% Al and 50% B", "family": "dipole layers between amorphous silica and largely crystalline hafnia", "design": {"dopant": "Al", "codopant": "B", "share": 50}, "added_cations_1e14_per_cm2": {"Al": 3.63, "B": 3.63}, "method": "Learned potentials made this structure. NEP89 quenched the two films, and PET-MAD relaxed them, and then, with every mass set to 25 u, melted the middle of the stack at 5000 K, held it at 3200 K for 4.5 ps, cooled it to 1400 K in 9 ps and then to 100 K, and relaxed it. r²SCAN at 500 eV (PAW, Γ point, dipole correction) then relaxed it for up to 12 steps, towards 0.12 eV/Å. Atoms tagged 0 stayed where the potentials put them, and those tagged 2 moved as one body. The undoped stacks' and crystalline oxides' values were calculated beforehand in the DFT code, with the same PAW files. A threshold shift is the vacuum step of a blank, which is the same stack with a layer of HfO₂, less this stack's.", "check_against_measurements": "This method missed its check: for six elements, differences between mean shifts were 0.32 V off, where 0.25 was allowed and predicting no change gives 0.44. That supports a large change's direction, and not its size. The other quantities are unchecked. Measured with Al alone, in other stacks: +40 mV for each 10¹⁴/cm² (Suarez-Segovia et al., IEEE Electron Device Letters), and +0.12 V for 0.56 nm of its oxide (Zheng et al., IEEE Transactions on Electron Devices, 2022). No measured shift was compared for B.", "limits": "There is no silicon channel, gate metal or fixed charge, and the layer was put at the interface by hand. The potentials have no explicit long-range electrostatics. PET-MAD's energies favour large dipoles more than r²SCAN's do, so it probably exaggerates differences between layers. The slab's free faces can set its gap. The melt's height is fixed by an assumed volume for each oxide, which the added thickness mostly repeats.", "note": "This is one small glass. Its step scatters from glass to glass by 0.6 to 1.2 V, depending on the layer, so only the mean of many is a prediction. A state's shares are as the DFT code divides it among the atoms, and another division would give other shares.", "zero_of_the_shifts": "The blank only adds HfO₂ to HfO₂, which should shift nothing, yet its vacuum step lies 0.26 ± 0.05 V from that of the stack with no layer, for an unknown cause. So the zero of these shifts is unsure by about that much, and those from the blank were mostly more negative than the measured ones.", "threshold_shift_of_all_cells_V": {"mean": 0.003, "standard_error": 0.094, "cells": 128, "mean_from_the_stack_with_no_layer": 0.268}, "r2SCAN": {"vacuum_step_hafnia_less_silica_eV": -1.793, "slab_gap_eV": 4.042, "highest_filled_state_shares": {"Si": 0.01, "O": 0.95, "Hf": 0.02, "B": 0.0, "Al": 0.01}, "lowest_empty_state_shares": {"Si": 0.0, "O": 0.4, "Hf": 0.6, "B": 0.0, "Al": 0.0}, "threshold_shift_V": -0.229, "largest_force_left_eV_per_angstrom": 0.113, "dopants": {"Al": {"effective_coordination_number": 3.97, "oxygen_bond_angstrom": 1.778, "share_of_its_oxygens_on_Si": 0.33, "share_of_its_oxygens_on_Hf": 0.73}, "B": {"effective_coordination_number": 3.18, "oxygen_bond_angstrom": 1.407, "share_of_its_oxygens_on_Si": 0.25, "share_of_its_oxygens_on_Hf": 0.67}}, "Si_O_Si_bridges": 42, "oxygens_on_one_Si": 12, "O_O_bonds": 0}, "structure_from_the_learned_potentials": {"cell_angstrom": [10.5, 10.5, 29.0], "elements": "Si O Si O Si O Si Si O O O Si O Si O O O Si O O O O Si O Si O O O O Si O O O O O O Si Si Si Si Si O O O O O Si O O O O O O O O O Si O O O Si Si O O O Si O Si O O Si Si O O Hf Hf O O Hf O Hf O O O O Hf Hf O Hf O Hf O O Hf O O O O O Hf O Hf O O O O Hf O O O O Hf O O Hf O O Hf Hf O O Hf O Hf Hf O Hf O O O Hf O O O Hf O O O O O O Hf Hf O B O Al O Al B O O B Al O B O O O O O O O Al", "tags": "01010000111111011111110110011001001011101000011110000010000101001101001012122112212112211222111221112121111122121111221112221212122122122212122211111111111111111111", "positions_angstrom": [[3.743, 9.258, 7.53], [5.328, 3.744, 11.065], [0.996, 9.025, 6.688], [4.331, 1.247, 11.191], [5.669, 6.847, 7.696], [3.729, 0.395, 7.743], [1.188, 6.043, 6.369], [9.689, 3.949, 6.138], [10.151, 9.226, 12.29], [0.68, 10.491, 18.506], [8.744, 1.54, 13.379], [8.75, 1.328, 9.587], [1.329, 7.668, 10.555], [1.567, 4.182, 11.152], [6.398, 7.084, 9.121], [8.1, 8.532, 13.272], [4.915, 1.779, 13.652], [6.202, 5.468, 14.838], [0.375, 4.542, 10.09], [9.453, 0.291, 10.635], [5.593, 5.136, 13.334], [2.867, 9.692, 14.939], [3.985, 4.706, 6.49], [0.652, 0.79, 12.904], [5.314, 0.74, 12.452], [5.349, 4.508, 5.564], [6.988, 3.467, 7.398], [8.593, 2.551, 10.648], [5.393, 9.745, 13.099], [10.188, 5.199, 8.803], [9.614, 4.097, 7.765], [1.547, 10.202, 10.536], [8.946, 6.193, 9.088], [3.477, 3.138, 6.729], [2.032, 5.593, 11.852], [4.702, 2.614, 8.81], [6.323, 4.557, 12.031], [9.075, 7.989, 12.115], [4.281, 2.704, 10.4], [4.295, 1.884, 7.426], [7.946, 2.162, 12.112], [2.595, 9.152, 6.381], [4.532, 5.652, 7.741], [8.241, 4.316, 5.432], [0.747, 9.041, 8.299], [2.812, 3.409, 10.432], [1.226, 6.969, 12.025], [8.258, 7.962, 10.744], [10.105, 6.739, 12.304], [8.18, 1.117, 6.394], [0.695, 7.567, 6.022], [9.844, 1.242, 8.403], [0.072, 10.287, 6.2], [0.232, 5.026, 5.551], [1.845, 7.893, 13.212], [2.716, 5.594, 5.965], [6.854, 4.629, 6.247], [5.634, 1.477, 6.614], [7.288, 1.22, 8.805], [7.439, 3.57, 12.654], [9.772, 1.103, 6.752], [0.304, 0.032, 11.519], [5.046, 8.304, 7.193], [3.22, 8.6, 8.923], [7.149, 5.64, 11.135], [7.676, 6.649, 9.996], [6.85, 6.189, 6.756], [1.738, 8.875, 9.581], [0.929, 5.877, 7.98], [10.278, 2.436, 5.954], [1.717, 8.584, 14.682], [7.044, 1.832, 7.309], [6.38, 7.058, 14.786], [2.97, 3.121, 21.555], [8.812, 3.092, 15.55], [1.722, 6.613, 23.141], [5.825, 4.868, 23.565], [0.08, 3.142, 14.885], [2.485, 10.028, 19.495], [0.575, 4.864, 23.568], [1.722, 3.115, 23.141], [4.078, 1.418, 19.936], [8.22, 3.115, 21.556], [8.793, 1.131, 15.979], [9.04, 3.681, 17.526], [9.634, 8.363, 22.037], [6.972, 3.116, 23.142], [8.879, 9.504, 17.812], [2.564, 3.074, 19.505], [0.577, 8.364, 23.562], [4.384, 8.367, 22.037], [5.499, 10.117, 21.752], [4.123, 5.025, 19.682], [5.144, 1.41, 18.239], [3.869, 10.167, 18.075], [0.577, 1.366, 23.564], [8.219, 6.618, 21.555], [6.843, 1.383, 19.652], [4.339, 0.856, 15.741], [5.206, 8.451, 18.0], [3.018, 4.869, 23.514], [5.379, 4.698, 17.945], [0.248, 6.612, 21.752], [6.478, 2.96, 17.758], [3.601, 7.098, 17.543], [0.798, 2.694, 18.452], [7.857, 10.085, 19.53], [6.898, 4.818, 19.458], [0.25, 3.116, 21.751], [2.968, 10.115, 21.554], [6.722, 8.457, 19.571], [9.634, 4.864, 22.038], [1.454, 8.206, 19.139], [6.781, 1.076, 11.831], [9.222, 10.178, 14.101], [9.536, 1.408, 19.715], [8.269, 1.369, 23.513], [1.721, 10.114, 23.139], [7.873, 6.667, 19.366], [1.728, 5.829, 17.518], [4.014, 8.265, 19.832], [9.635, 1.366, 22.038], [5.826, 1.366, 23.567], [6.97, 6.616, 23.14], [7.974, 3.109, 19.301], [3.019, 8.366, 23.512], [2.714, 6.545, 19.446], [3.018, 1.367, 23.507], [6.271, 6.68, 17.956], [8.266, 4.867, 23.51], [4.384, 4.867, 22.038], [9.345, 4.749, 19.912], [8.27, 8.366, 23.514], [8.218, 10.117, 21.556], [0.053, 4.824, 18.315], [5.498, 3.116, 21.753], [2.969, 6.616, 21.555], [5.827, 8.368, 23.564], [4.976, 9.017, 15.883], [0.246, 10.115, 21.752], [1.963, 7.365, 15.736], [4.386, 1.366, 22.036], [6.972, 10.116, 23.143], [5.498, 6.618, 21.75], [4.056, 9.987, 15.558], [0.958, 3.283, 12.279], [6.303, 8.708, 14.292], [5.161, 5.002, 16.016], [1.145, 2.369, 13.704], [2.446, 6.771, 16.824], [3.905, 3.065, 17.966], [9.3, 8.496, 20.008], [0.429, 1.345, 19.135], [10.304, 8.66, 18.546], [7.572, 4.6, 15.14], [3.92, 1.652, 14.599], [6.468, 10.292, 17.743], [2.692, 2.116, 14.465], [9.587, 6.74, 18.194], [7.511, 9.686, 15.159], [1.548, 1.33, 20.104], [1.521, 4.867, 19.787], [0.259, 9.246, 14.97], [7.873, 10.349, 16.671]]}, "structure_after_r2SCAN": {"cell_angstrom": [10.5, 10.5, 29.0], "elements": "Si O Si O Si O Si Si O O O Si O Si O O O Si O O O O Si O Si O O O O Si O O O O O O Si Si Si Si Si O O O O O Si O O O O O O O O O Si O O O Si Si O O O Si O Si O O Si Si O O Hf Hf O O Hf O Hf O O O O Hf Hf O Hf O Hf O O Hf O O O O O Hf O Hf O O O O Hf O O O O Hf O O Hf O O Hf Hf O O Hf O Hf Hf O Hf O O O Hf O O O Hf O O O O O O Hf Hf O B O Al O Al B O O B Al O B O O O O O O O Al", "tags": "01010000111111011111110110011001001011101000011110000010000101001101001012122112212112211222111221112121111122121111221112221212122122122212122211111111111111111111", "positions_angstrom": [[3.743, 9.258, 7.53], [5.363, 3.785, 10.988], [0.996, 9.025, 6.688], [4.254, 1.331, 11.16], [5.669, 6.847, 7.696], [3.729, 0.395, 7.743], [1.188, 6.043, 6.369], [9.689, 3.949, 6.138], [10.088, 9.267, 12.267], [0.402, 10.598, 18.334], [8.711, 1.586, 13.304], [8.746, 1.365, 9.576], [1.3, 7.64, 10.518], [1.553, 4.212, 11.15], [6.398, 7.084, 9.121], [8.039, 8.565, 13.229], [4.873, 1.828, 13.61], [6.066, 5.574, 14.726], [0.362, 4.572, 10.1], [9.456, 0.368, 10.651], [5.492, 5.206, 13.219], [2.727, 9.826, 14.875], [3.985, 4.706, 6.49], [0.624, 0.787, 12.94], [5.238, 0.801, 12.386], [5.349, 4.508, 5.564], [6.988, 3.467, 7.398], [8.539, 2.609, 10.605], [5.266, 9.789, 12.976], [10.188, 5.199, 8.803], [9.614, 4.097, 7.765], [1.536, 10.185, 10.554], [8.946, 6.193, 9.088], [3.477, 3.138, 6.729], [1.963, 5.601, 11.927], [4.702, 2.614, 8.81], [6.312, 4.604, 11.987], [9.031, 8.023, 12.088], [4.262, 2.778, 10.369], [4.295, 1.884, 7.426], [7.889, 2.206, 12.057], [2.595, 9.152, 6.381], [4.532, 5.652, 7.741], [8.241, 4.316, 5.432], [0.747, 9.041, 8.299], [2.828, 3.538, 10.396], [1.177, 6.997, 12.007], [8.249, 8.01, 10.699], [10.057, 6.776, 12.294], [8.18, 1.117, 6.394], [0.695, 7.567, 6.022], [9.844, 1.242, 8.403], [0.072, 10.287, 6.2], [0.232, 5.026, 5.551], [1.788, 8.009, 13.123], [2.716, 5.594, 5.965], [6.854, 4.629, 6.247], [5.634, 1.477, 6.614], [7.288, 1.22, 8.805], [7.386, 3.593, 12.664], [9.772, 1.103, 6.752], [0.297, 0.061, 11.527], [5.046, 8.304, 7.193], [3.22, 8.6, 8.923], [7.202, 5.668, 11.141], [7.686, 6.672, 9.98], [6.85, 6.189, 6.756], [1.733, 8.868, 9.58], [0.929, 5.877, 7.98], [10.278, 2.436, 5.954], [1.625, 8.668, 14.602], [7.044, 1.832, 7.309], [6.233, 7.158, 14.644], [2.673, 3.247, 21.375], [8.672, 3.183, 15.352], [1.424, 6.739, 22.961], [5.527, 4.994, 23.385], [-0.016, 3.226, 14.803], [2.207, 10.148, 19.313], [0.278, 4.99, 23.388], [1.425, 3.241, 22.961], [3.789, 1.536, 19.743], [7.922, 3.241, 21.376], [8.598, 1.265, 15.901], [8.795, 3.781, 17.345], [9.336, 8.489, 21.857], [6.674, 3.242, 22.962], [8.608, 9.58, 17.615], [2.291, 3.184, 19.326], [0.28, 8.49, 23.382], [4.087, 8.493, 21.857], [5.202, 10.243, 21.572], [3.836, 5.121, 19.553], [4.874, 1.531, 18.048], [3.613, 10.254, 17.912], [0.28, 1.492, 23.384], [7.921, 6.745, 21.375], [6.572, 1.508, 19.489], [4.248, 0.948, 15.698], [4.975, 8.547, 17.892], [2.721, 4.995, 23.334], [5.118, 4.825, 17.796], [-0.05, 6.738, 21.572], [6.208, 3.086, 17.59], [3.436, 7.087, 17.44], [0.541, 2.799, 18.27], [7.606, 10.219, 19.348], [6.62, 4.937, 19.29], [-0.048, 3.242, 21.571], [2.671, 10.241, 21.374], [6.468, 8.58, 19.429], [9.337, 4.99, 21.858], [1.198, 8.305, 18.921], [6.717, 1.128, 11.789], [9.14, 10.222, 14.046], [9.262, 1.524, 19.531], [7.972, 1.495, 23.333], [1.423, 10.24, 22.959], [7.639, 6.78, 19.183], [1.51, 5.874, 17.34], [3.733, 8.382, 19.679], [9.337, 1.492, 21.858], [5.529, 1.492, 23.387], [6.673, 6.742, 22.96], [7.7, 3.226, 19.108], [2.722, 8.492, 23.332], [2.431, 6.64, 19.296], [2.721, 1.494, 23.327], [6.082, 6.805, 17.783], [7.968, 4.993, 23.33], [4.087, 4.993, 21.858], [9.06, 4.888, 19.72], [7.972, 8.492, 23.334], [7.921, 10.243, 21.376], [-0.207, 4.931, 18.134], [5.201, 3.242, 21.573], [2.672, 6.742, 21.375], [5.53, 8.495, 23.384], [4.812, 9.082, 15.795], [-0.052, 10.241, 21.572], [1.898, 7.414, 15.588], [4.089, 1.492, 21.856], [6.675, 10.242, 22.962], [5.2, 6.744, 21.57], [3.919, 10.078, 15.504], [0.945, 3.213, 12.187], [6.192, 8.787, 14.147], [4.988, 5.12, 15.862], [1.083, 2.412, 13.678], [2.293, 6.789, 16.688], [3.644, 3.198, 17.791], [9.045, 8.621, 19.821], [0.16, 1.456, 18.958], [10.041, 8.753, 18.343], [7.442, 4.745, 15.038], [3.861, 1.744, 14.543], [6.233, 10.419, 17.6], [2.648, 2.241, 14.414], [9.364, 6.866, 18.018], [7.325, 9.851, 14.985], [1.266, 1.444, 19.94], [1.225, 4.981, 19.632], [0.148, 9.269, 14.935], [7.617, 10.494, 16.516]]}, "run_times": ["melt and quench of 2 cells with the learned potential PET-MAD, 64 runs (164 atoms): 2,103 to 6,297 s each on 4 vCPUs (AMD EPYC, Intel Xeon).", "r²SCAN relaxation, 128 runs (164 atoms): 118 to 925 s each on 16 vCPUs (AMD EPYC, Intel Xeon).", "HSE06 single point, 4 runs (164 atoms): 369 to 558 s each on 16 vCPUs (AMD EPYC)."]}